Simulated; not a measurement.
{"fragment": "AlH2I", "formula": "AlH2I", "face": "Al₃Ta(110)", "about": "Part of a network of reactions for the thermal atomic layer deposition of Al3Ta on itself. The slab was cut from the crystal at rev-vdW-DF2's lattice (a = 3.846, c = 8.550 Å), and is 8.1 Å thick, with its lowest 57% of atoms held and Al outermost. In rev-vdW-DF2 it had the lowest surface energy of 23 endings of 9 low-index faces that aren't polar, each in its smallest cell, at chemical potentials midway between those of the film's equilibria with its two neighbouring solids. In rev-vdW-DF2's tests of this slab with Cl, CO and an adatom, a finer k-mesh than the energies' moved an energy of adsorption by up to 0.01 eV (0.7%), a wider cell (where the site was the same) by 0.01 eV (0.6%), and more held layers by 0.04 eV (2.3%), where the percentages are of those energies' mean size.", "method": "Plane-wave PAW DFT. rev-vdW-DF2 made the structures and vibrations, from starts that learned potentials proposed, and r²SCAN+rVV10, optB88-vdW and RPBE are single points on those structures. optB88-vdW is close kin to rev-vdW-DF2, so their agreement shows little, and RPBE has no dispersion, so it binds large fragments too weakly. A star marks what is adsorbed. Each fragment is alone in its cell on a clean face, where a film that grows is crowded and rough. Energies are electronic, with no zero-point energy unless they say so. The slab is Al66Ta18, with its lowest 48 atoms held, in a cell of 1.40 nm² by 25 Å, with a dipole correction. Its k-mesh is 2×2 shifted for structures and 3×3 for energies, which are extrapolated from a Gaussian smearing of 0.2 eV. Each energy had a search for lower electronic states. rev-vdW-DF2's also tested for a magnet, and the other methods have spin only where it found one. Free molecules and solids were relaxed in rev-vdW-DF2 too, in cells and meshes of their own, and each method has one cutoff for them and the slab. Atoms count as bonded within 1.22 times the sum of their covalent radii plus 0.1 Å, and hollows of different stacking aren't told apart. Wavenumbers are with the slab held still, so by the reduced mass the stretch of a bond to one of its atoms is too low, by up to about half where that atom is much the lighter.", "search": "The learned potential PET-MAD relaxed 40 starts, which were made by docking it at random sites. It then tried 16 changes to the lowest. Another learned potential relaxed 96 more starts. DFT relaxed 5 of the proposed structures.", "known_errors": ["Against 9 binding energies of H, O and small molecules on Ru, Rh and Ir, derived from measurements, the mean absolute error was 0.33 eV (29% of the mean size) in rev-vdW-DF2, 0.49 (43%) in r²SCAN+rVV10, 0.33 (29%) in optB88-vdW and 0.29 (25%) in RPBE. In rev-vdW-DF2, all of them were too strong. RPBE's error is mostly that of NH₃ and two alkanes, which it binds too weakly or not at all. In rev-vdW-DF2, 7 differences between them of over 0.2 eV (0.61 on average) were 25% off, and 100% had the right sign. So rev-vdW-DF2 missed our pass mark (0.2 eV and 25%, with differences under 50% off and 85% right in sign). Trends between faces are barely tested. No measured case had a halogen, a precursor or a large ligand, or was on Mo or a compound.", "In all 26 whole reactions that were checked against tabulated enthalpies (of metal halides, carbonyls and RuO₄), all four methods put the way from the gaseous precursor to the film too far uphill, by a mean 1.6 to 1.9 eV a molecule (47% to 57% of the mean size). Their spread doesn't show this error, and how it's shared among the steps is unknown.", "A random 75 early fragments were searched again, about three times as hard and from another seed. In rev-vdW-DF2 that found a state over 0.1 eV lower (3% of a mean formation energy) in 6 of them, by at most 0.8 eV. The larger ones among them had had about 50 to 65 starts on PET-MAD, where later ones have 112."], "first_starts_that_became_something_else_on_PET-MAD": {"AlHI* + H*": 7, "AlH2* + I*": 2, "AlH* + H* + I*": 1}, "adsorption_energy_eV": {"reaction": "AlH2I(g) → AlH2I*", "rev-vdW-DF2": -2.28, "r²SCAN+rVV10": -2.53, "optB88-vdW": -2.22, "RPBE": -1.72, "range": "0.81 eV, 37% of their mean size (0.31 eV without RPBE)", "signs": "agree"}, "formation_energy_eV": {"reaction": "Al(solid) + HI(g) + 0.5 H2(g) → AlH2I*", "rev-vdW-DF2": -2.34, "r²SCAN+rVV10": -2.52, "optB88-vdW": -2.47, "RPBE": -1.83, "range": "0.69 eV, 30% of their mean size (0.18 eV without RPBE)", "signs": "agree"}, "desorption": {"about": "Whole, by detailed balance with an ideal gas, assuming that every collision sticks with no barrier, on 15 sites a nm². It may react sooner. The adsorbate's atoms vibrate harmonically on a rigid slab, with imaginary modes and those under 50 cm⁻¹ raised to that, which understates the entropy of what is loosely bound.", "°C": [200, 300, 400], "rev-vdW-DF2_zero_point_change_on_adsorbing_eV": 0.06, "free_energy_of_adsorption_at_10_Pa_eV": {"rev-vdW-DF2": [-0.91, -0.64, -0.37], "r²SCAN+rVV10": [-1.17, -0.89, -0.62], "optB88-vdW": [-0.86, -0.58, -0.31], "RPBE": [-0.35, -0.08, 0.19]}, "log10_rate_constant_per_s": {"rev-vdW-DF2": [-5.9, -1.9, 1.0], "r²SCAN+rVV10": [-8.6, -4.1, -0.9], "optB88-vdW": [-5.3, -1.4, 1.4], "RPBE": [0.1, 3.1, 5.2], "range": [8.7, 7.2, 6.1], "range_without_RPBE": [3.3, 2.7, 2.3]}}, "in_rev-vdW-DF2": {"bonded": "Al to 2 Al and 1 Ta; H to 1 Al (×2)", "bonds_to_the_slab_Å": {"Al1–Al(s)": [2.62, 2.62], "Al1–Ta(s)": [2.7], "H2–Al(s)": [1.79], "H3–Al(s)": [1.78]}, "own_bonds_Å": {"Al1–H2": 1.76, "Al1–H3": 1.77, "Al1–I4": 2.57}, "bader_charge_e": -0.92, "bader_charges_e": {"Al1": 1.45, "H2": -0.83, "H3": -0.84, "I4": -0.7}, "work_function_eV": {"clean": 4.01, "with_it": 4.32}, "d_band_centre_of_the_bonded_atoms_when_clean_eV": 0.47, "largest_move_of_a_slab_atom_Å": 0.12, "wavenumbers_cm-1": "10 24 94 205 212 380 508 665 1050 1195 1259 1260", "poses_and_their_eV_above_it_on_the_structures_mesh": [["Al to 2 Al and 1 Ta; H to 1 Al (×2)", 0.0], ["Al to 4 Al and 1 Ta; H to 1 Al (×2)", 0.06]], "structure_Å": "Al1 0.00 0.00 1.39; H2 -1.22 1.22 1.77; H3 1.20 1.24 1.77; I4 0.06 -1.74 3.28; Ta(s) -0.01 -0.41 -1.27; Al(s) -1.44 1.76 0.08; Al(s) 1.43 1.76 0.08"}, "run_times": ["a search for a fragment's poses with the learned potential PET-MAD (88 atoms): 311 s on 16 vCPUs (Intel Xeon).", "relaxations with a learned potential, and not DFT (88 atoms): 14 s on one shared H100.", "rev-vdW-DF2 relaxation of a slab, 6 runs (84 to 88 atoms): 35 to 223 s each on 16 vCPUs (AMD EPYC, Intel Xeon).", "rev-vdW-DF2 single point on a slab, with a search for lower electronic states, 4 runs (84 to 88 atoms): 18 to 240 s each on 16 vCPUs (AMD EPYC).", "r²SCAN+rVV10 single point on a slab, with a search for lower electronic states, 2 runs (84 to 88 atoms): 114 to 126 s each on 16 vCPUs (AMD EPYC).", "optB88-vdW single point on a slab, with a search for lower electronic states, 2 runs (84 to 88 atoms): 29 to 72 s each on 16 vCPUs (AMD EPYC, Intel Xeon).", "RPBE single point on a slab, with a search for lower electronic states, 2 runs (84 to 88 atoms): 28 to 88 s each on 16 vCPUs (AMD EPYC, Intel Xeon).", "rev-vdW-DF2 force constants of an adsorbate by finite differences in the DFT code (88 atoms): 255 s on 16 vCPUs (AMD EPYC)."]}